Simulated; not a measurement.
{"formula": "Na2HI", "space_group": "P4/nmm", "property": "Bader charges", "method": {"name": "r²SCAN, with Bader's analysis of the density", "program": "our DFT code", "known_error": "In our tests on over 100 crystals, our DFT code's and VASP's mean charges of an element differed by 0.01 e in the median, and by about 0.3 e at most, in perchlorates, where our DFT code's match a calculation with all the electrons."}, "notes": ["A Bader charge is not an oxidation state: in a salt it's usually smaller, and in an alloy it also counts how the atoms share the space.", "Our own script averages the atoms' charges, and gives any maximum of the density on a bond between two like atoms of a non-metal or metalloid to those atoms.", "The values leave out spin–orbit coupling.", "The remaining notes are on the crystal's structure and ground state.", "The gap in r²SCAN is typically 20 to 30% too narrow, by our tests."], "values": {"mean_charges_e": {"Na": 0.85, "H": -0.82, "I": -0.89}, "mean_basin_volumes_Å3": {"Na": 10.3, "H": 17.9, "I": 55.7}}, "structure": {"origin_choice": 2, "cell": {"a": 4.532, "c": 9.167}, "sites": [["Na", "2a", 0.75, 0.25, 0], ["Na", "2c", 0.25, 0.25, 0.3257], ["H", "2c", 0.25, 0.25, 0.0761], ["I", "2c", 0.25, 0.25, 0.6783]], "relaxed_in": "r²SCAN", "starting_structure": "a calculated one from the Alexandria database"}, "ground_state": {"method": "r²SCAN", "program": "our DFT code", "energy_above_hull_meV_per_atom": 17, "magnetic_order": "none"}, "run_times": {"this_property": ["Our DFT code, r²SCAN single point with Bader charges (8 atoms, 192 k-points): 10 s on 4 vCPUs (Intel Xeon)."]}}